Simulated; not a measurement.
{"formula": "LiCoPtS4", "space_group": "Imma", "property": "electric field gradients and quadrupole couplings", "method": {"name": "r²SCAN", "program": "dft", "known_error": "In our tests on 74 crystals, 83 quadrupole couplings of various elements lay typically 10% from the measured ones, and within 25% four times in five, though small ones can be far off."}, "notes": ["The gradients are for atoms at rest. Vzz is the tensor's principal value of largest size. A coupling is the size of eQVzz/h, for the isotope's tabulated quadrupole moment Q (Stone, IAEA, INDC(NDS)-0833, 2021). A site's number counts its element's sites in the structure's order.", "Spin–orbit coupling is left out, which can move the gradients at and beside Pt. In our tests it moved some heavy elements' by next to nothing, and Bi's in Bi₂Se₃ by over half."], "caution": "Some of these results are doubtful; see the notes after them.", "structure": {"cell": {"a": 6.82, "b": 7.138, "c": 9.866}, "sites": [["Li", "4e", 0, 0.25, 0.6359], ["Co", "4c", 0.25, 0.25, 0.25], ["Pt", "4a", 0, 0, 0], ["S", "8h", 0, 0.0382, 0.2412], ["S", "8i", 0.2299, 0.25, 0.0207]], "relaxed_in": "r²SCAN", "starting_structure": "a guess, made by putting other elements into another crystal's structure, and relaxing or resizing it with learned potentials"}, "values": {"sites": {"Li": {"Vzz_1e21_V_per_m2": -0.051, "asymmetry": 0.86, "isotope": "7Li", "quadrupole_coupling_size_MHz": 0.05, "highest_NQR_line_MHz": 0.028}, "Co": {"Vzz_1e21_V_per_m2": -2.42, "asymmetry": 0.61, "Vzz_axis": "at 61° to its shortest bond (to S)", "isotope": "59Co", "quadrupole_coupling_size_MHz": 24.6, "highest_NQR_line_MHz": 5.06}, "Pt": {"Vzz_1e21_V_per_m2": null}, "S1": {"Vzz_1e21_V_per_m2": 7.32, "asymmetry": 0.73, "isotope": "33S", "quadrupole_coupling_size_MHz": 12.3, "highest_NQR_line_MHz": 6.66}, "S2": {"Vzz_1e21_V_per_m2": -8.37, "asymmetry": 0.53, "isotope": "33S", "quadrupole_coupling_size_MHz": 14.1, "highest_NQR_line_MHz": 7.34}}}, "ground_state": {"method": "r²SCAN", "program": "dft", "energy_above_hull_meV_per_atom": 0, "magnetic_order": "none"}, "notes_on_the_results": {"notes": ["In 10²¹ V/m², Vzz comes out as −10.3 (asymmetry 0.25) at Pt. That isn't given as a value, since it's what is left of large parts that cancel, on which our codes have disagreed.", "By Löwdin's projections, Co's d orbitals hold 7.72 electrons, and dxy + dx²−y² − (dxz + dyz)/2 − dz² is −0.01, with z along the axis of Vzz. These counts move charge from anions to cations, so they compare only between sites with like neighbours, and to about 0.03 electron. A positive imbalance makes Vzz more positive, but uneven p orbitals, which aren't counted, often outweigh it.", "Where the asymmetry is near 1, Vzz's sign and axis say little.", "The remaining notes are on the crystal's structure and ground state.", "At its size, the gap in r²SCAN is typically 20 to 40% too narrow, by our tests, and can be under half the real one."]}, "run_times": {"this_property": ["r²SCAN single point with electric field gradients (14 atoms, 192 k-points): 22 s on 4 vCPUs (Intel Xeon).", "r²SCAN single point (14 atoms, 192 k-points): 30 s on 4 vCPUs (Intel Xeon).", "Together these used 3.5 vCPU-minutes."]}}